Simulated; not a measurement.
{"formula": "PbSn3Te4", "space_group": "Pm-3m", "property": "a calculation that gave no result", "of": {"calculation": "harmonic phonons", "settings": {"functional": "r2SCAN", "listed": true, "wide": true}}, "method": {"name": "harmonic phonons, for the crystal as relaxed in r²SCAN+rVV10", "program": "dft"}, "notes": ["The remaining notes are on the crystal's structure and ground state.", "Without spin–orbit coupling, the gap in r²SCAN+rVV10 of a compound of Pb, Bi or Po can be far wider than the real one, as it is in PbTe and Bi₂Te₃."], "caution": "Some of these results are doubtful; see the notes after them.", "structure": {"cell": {"a": 6.375}, "sites": [["Pb", "1a", 0, 0, 0], ["Sn", "3c", 0, 0.5, 0.5], ["Te", "1b", 0.5, 0.5, 0.5], ["Te", "3d", 0.5, 0, 0]], "relaxed_in": "r²SCAN+rVV10", "starting_structure": "an ordered model of a disordered alloy, made by putting other elements into a structure from the Materials Project or the Crystallography Open Database and relaxing it with the learned potential PET-OMat"}, "ground_state": {"method": "r²SCAN+rVV10", "program": "dft", "energy_above_hull_meV_per_atom": 5, "magnetic_order": "none"}, "notes_on_the_results": {"notes": ["The spectrum isn't settled, since in the runs for the forces the crystal didn't keep the energy or the gap with which it relaxed."]}, "run_times": {"this_calculation": ["r²SCAN+rVV10 single point (8 atoms, 256 k-points): 7 s on 4 vCPUs (AMD EPYC)."]}}